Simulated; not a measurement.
{"formula": "YMgRhIr", "space_group": "F-43m", "property": "relaxed structure and formation energy", "method": {"name": "r²SCAN", "program": "our DFT code", "known_error": "On alloys and other crystals with few anions or none in our tests, it missed measured formation enthalpies by 0.05 eV per atom and volumes by 1.5% on average. Its competing phases and elements may have used any of our builds. Put on one zero, their energies agreed within 0.13 meV per atom in nine of ten, but about one magnetic run in fifty ended in another state."}, "notes": ["A learned potential took the relaxation's first steps, and DFT finished it. No distortion of lower symmetry was looked for, except any that an order of spins or orbitals brings, so the crystal may be unstable against one.", "The values with spin–orbit coupling rest on a further run, with no atom moved. All the others leave it out. In our tests on six compounds, our DFT code and VASP differed by 0.01 eV per atom on average in the coupling's effect on the formation energy.", "The hull is built from a list of measured and predicted phases of these elements, in the same method. Most of those were relaxed by a learned potential and then loosely by DFT, which in a few left the potential's cell as it was.", "In our tests the cohesive energies of 22 transition metals missed by 0.4 eV per atom on average, and a compound carries its elements' errors in proportion.", "The states at the Fermi level are averaged over about 0.1 eV.", "The formation energy is relative to hcp Y (ferromagnetic in r²SCAN, unlike the real metal; the moments lower that metal by about 40 meV per Y atom), hcp Mg, fcc Rh and fcc Ir.", "Our list of phases has no other structure of this formula, so none was compared."], "structure": {"cell": {"a": 6.537}, "sites": [["Y", "4a", 0, 0, 0], ["Mg", "4b", 0.5, 0.5, 0.5], ["Rh", "4c", 0.25, 0.25, 0.25], ["Ir", "4d", 0.75, 0.75, 0.75]], "relaxed_in": "r²SCAN", "before_relaxation": {"source": "a calculated one from the Alexandria database", "space_group": "F-43m", "cell": {"a": 6.585}, "sites": [["Y", "4a", 0, 0, 0], ["Mg", "4b", 0.5, 0.5, 0.5], ["Rh", "4c", 0.25, 0.25, 0.25], ["Ir", "4d", 0.75, 0.75, 0.75]]}}, "values": {"formation_energy_eV_per_atom": -0.637, "energy_above_hull_meV_per_atom": 77, "cohesive_energy_eV_per_atom": 5.24, "band_gap_eV": 0.0, "states_at_fermi_level_per_eV_per_atom": 0.46, "unenhanced_sommerfeld_coefficient_mJ_per_K2_per_mol_of_atoms": 1.08, "density_g_per_cm3": 9.71, "volume_Å3_per_atom": 17.46, "magnetic_order": "none", "formation_energy_with_spin_orbit_eV_per_atom": -0.618, "band_gap_with_spin_orbit_eV": 0.0, "states_at_fermi_level_with_spin_orbit_per_eV_per_atom": 0.47, "dimensions_of_bonding": 3, "is_polar": false, "nearest_neighbours_Å": {"Mg–Ir": 2.83, "Mg–Rh": 2.83, "Y–Rh": 2.83}, "neighbours": {"Y": "4 Rh at 2.83 Å, 4 Ir at 2.83 Å and 6 Mg at 3.27 Å", "Mg": "4 Rh at 2.83 Å, 4 Ir at 2.83 Å and 6 Y at 3.27 Å", "Rh": "4 Y at 2.83 Å, 4 Mg at 2.83 Å and 6 Ir at 3.27 Å", "Ir": "4 Mg at 2.83 Å, 4 Y at 2.83 Å and 6 Rh at 3.27 Å"}, "lowest_mixture_of_other_formulas": [{"formula": "YMgRh2", "space_group": "Fm-3m", "share_of_atoms": 0.375, "formation_energy_eV_per_atom": -0.704, "structure_is_from": "the Materials Project"}, {"formula": "YIr2", "space_group": "Fd-3m", "share_of_atoms": 0.281, "formation_energy_eV_per_atom": -0.872, "structure_is_from": "the Materials Project"}, {"formula": "Mg2Rh", "space_group": "I4/mmm", "share_of_atoms": 0.188, "formation_energy_eV_per_atom": -0.429, "structure_is_from": "the Materials Project"}, {"formula": "Y2MgIr2", "space_group": "Immm", "share_of_atoms": 0.156, "formation_energy_eV_per_atom": -0.801, "structure_is_from": "Alexandria"}], "energy_above_that_mixture_meV_per_atom": 77}, "notes_on_the_results": {"notes": ["No lower state came from starting with parallel or opposed spins."]}, "run_times": {"relaxation_and_ground_state": ["The learned potential PET-MAD, first guess at the structure, which DFT may not use (4 atoms): 11 s on 4 vCPUs (AMD EPYC).", "Our DFT code, r²SCAN single point, 7 runs: from 5 s (4 atoms, 5×5×5 k-mesh, spin-polarised) to 16 s (8 atoms, 256 k-points, spin-polarised, light settings) on 4 vCPUs, summing to 59 s.", "Our DFT code, r²SCAN relaxation, 2 runs (4 atoms, 4 steps): 8 s (8×8×8 k-mesh) and 18 s (15×15×15 k-mesh) on 4 vCPUs (AMD EPYC).", "Our DFT code, r²SCAN single point with band energies (4 atoms, 9×9×9 k-mesh, bands at 108 k-points): 11 s on 4 vCPUs (AMD EPYC).", "Our DFT code, r²SCAN single point with density of states (4 atoms, 2,000 k-points): 10 s on 4 vCPUs (AMD EPYC).", "Our DFT code, r²SCAN+SOC single point with density of states (4 atoms, 2,000 k-points): 8 s on 16 vCPUs (AMD EPYC).", "Together these used 9.9 vCPU-minutes."]}}